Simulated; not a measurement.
{"formula": "CsLaMnS3", "space_group": "Cmcm", "property": "altermagnetism and spin splitting", "method": {"name": "r²SCAN+rVV10", "program": "dft", "known_error": "Its classing of a given order agreed with a second analysis for all 137 antiferromagnets in our tests, so it is as sure as the calculated order and structure."}, "notes": ["In the calculated order, spins are opposed in all of the Mn–Mn pairs at 4.23 Å and in none at 5.74 Å. The real crystal's pattern can be another.", "The remaining notes are on the crystal's structure and ground state.", "Without a U, the gap in r²SCAN+rVV10 of a compound with moments on an open d shell can be several times too narrow.", "r²SCAN+rVV10 can choose the wrong magnetic order, or give one to a crystal that really has none."], "values": {"is_altermagnet": false, "largest_spin_moment_within_a_sphere_μB": 4.04}, "structure": {"cell": {"a": 4.226, "b": 15.056, "c": 11.248}, "sites": [["Cs", "4c", 0, 0.2614, 0.25], ["La", "4a", 0, 0, 0], ["Mn", "4c", 0, 0.5389, 0.25], ["S", "4c", 0, 0.9523, 0.25], ["S", "8f", 0, 0.3807, 0.5698]], "relaxed_in": "r²SCAN+rVV10", "starting_structure": "a calculated one from the Open Quantum Materials Database"}, "ground_state": {"method": "r²SCAN+rVV10", "program": "dft", "energy_above_hull_meV_per_atom": 33, "magnetic_order": "antiferromagnetic"}, "notes_on_the_results": {"notes": ["It isn't an altermagnet, since a translation takes one spin's atoms to the other's, which makes the two spins' bands the same at every k-point. None of the orders that were searched is one."]}}